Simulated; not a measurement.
{"formula": "MnO2", "space_group": "P4_2/mnm", "property": "orbital make-up of the electronic states", "method": {"name": "r²SCAN+U (U = 1.7 eV on Mn), with Löwdin's projections of the states", "program": "our DFT code", "known_error": "In our tests on eleven compounds of Cr to Ni, VASP's U, which acts on other orbitals than our DFT code's, gave the d states 1 to 9 points more of the valence edge, in one made the lowest empty state another band's, and moved the d states' centre up by up to 0.4 eV and the anion's p down by up to 0.6 in the five where those were compared, while another choice of orbitals often changes a share by 10 to 60% of itself."}, "notes": ["Our DFT code projects the states on free atoms' orbitals, made orthogonal by Löwdin's method, and our own script averages over energy, so counts and shares are approximate.", "A shell's centre is the mean energy of the middle 80% of its filled states, over all its element's atoms, and its marks are the means around their 10% and 90% points. Its count includes its share of the bonds, so a formally empty shell has one too.", "What a shell has below the lowest energy that is counted, as in the 2s bands of N, O and F, is left out, so its count can be short.", "Energies are from the valence-band top, and states are counted down to −12 eV. A shell may have gaps between its marks, so its centre is a mean and needn't be a level. Weight in a distant band can pull a mark far out, and the centre too.", "The U lowers the filled states of the shell that it acts on and raises the empty ones, so these figures depend on its size.", "The shares of the highest filled and the lowest empty state are means over any states that are degenerate with them. Those within 0.3 eV can differ, since a flatter band nearby can outweigh that state.", "The rest of the states lies in shells that aren't named, such as most elements' outer s, or in no orbital, as between the atoms. Most metals' empty p shells aren't projected on, so their neighbours' counts and shares take in part of that weight.", "The remaining notes are on the crystal's structure and ground state.", "In our tests on oxides, the gap in r²SCAN with a U missed measured ones by 0.5 eV on average, and was about as often too wide as too narrow.", "r²SCAN+U can choose the wrong magnetic order, or give one to a crystal that really has none."], "structure": {"cell": {"a": 4.387, "c": 2.879}, "sites": [["Mn", "2a", 0, 0, 0], ["O", "4f", 0.3052, 0.3052, 0]], "relaxed_in": "r²SCAN+U (U = 1.7 eV on Mn)", "starting_structure": "a measured one from the Crystallography Open Database"}, "values": {"filled_shells": {"Mn 3d": {"electrons_per_atom": 4.7, "centre_eV": -4.42, "lower_mark_eV": -6.5, "upper_mark_eV": -1.9}, "O 2p": {"electrons_per_atom": 4.9, "centre_eV": -3.42, "lower_mark_eV": -6.3, "upper_mark_eV": -0.8}}, "shares_within_0.3_eV_of_the_valence_band_top_percent": {"O 2p": 87, "Mn 3d": 12, "the rest": 1}, "shares_within_0.3_eV_of_the_conduction_band_bottom_percent": {"Mn 3d": 81, "O 2p": 12, "the rest": 8}, "shares_of_the_highest_filled_state_percent": {"O 2p": 99, "Mn 3d": 1}, "shares_of_the_lowest_empty_state_percent": {"Mn 3d": 86, "O 2p": 5, "the rest": 10}}, "ground_state": {"method": "r²SCAN+U", "program": "our DFT code", "energy_above_hull_meV_per_atom": 0, "magnetic_order": "antiferromagnetic"}, "run_times": {"this_property": ["Our DFT code, r²SCAN+U single point with density of states (6 atoms, 490 k-points, 3,211-point k-mesh for the density of states, spin-polarised): 10 s on 16 vCPUs (AMD EPYC)."]}}